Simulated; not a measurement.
{"formula": "NaMgTeI", "space_group": "P3m1", "property": "Bader charges", "method": {"name": "r²SCAN+rVV10, with Bader's analysis of the density", "program": "our DFT code", "known_error": "In our tests on over 100 crystals, our DFT code's and VASP's mean charges of an element differed by 0.01 e in the median, and by about 0.3 e at most, in perchlorates, where our DFT code's match a calculation with all the electrons."}, "notes": ["A Bader charge is not an oxidation state: in a salt it's usually smaller, and in an alloy it also counts how the atoms share the space.", "Our own script averages the atoms' charges, and gives any maximum of the density on a bond between two like atoms of a non-metal or metalloid to those atoms.", "The values leave out spin–orbit coupling.", "The remaining notes are on the crystal's structure and ground state.", "The gap in r²SCAN+rVV10 is typically 20 to 30% too narrow, by our tests.", "With spin–orbit coupling a gap in r²SCAN+rVV10 is usually too narrow, so it needn't be nearer the real one than the gap without."], "values": {"mean_charges_e": {"Na": 0.86, "Mg": 1.62, "Te": -1.61, "I": -0.86}, "mean_basin_volumes_Å3": {"Na": 10.1, "Mg": 7.5, "Te": 58.3, "I": 56.4}}, "structure": {"cell": {"a": 4.487, "c": 7.595}, "sites": [["Na", "1a", 0, 0, 0], ["Mg", "1b", "1/3", "2/3", 0.4109], ["Te", "1c", "2/3", "1/3", 0.2718], ["I", "1b", "1/3", "2/3", 0.7721]], "relaxed_in": "r²SCAN+rVV10", "starting_structure": "a calculated one from the Alexandria database"}, "ground_state": {"method": "r²SCAN+rVV10", "program": "our DFT code", "energy_above_hull_meV_per_atom": 52, "magnetic_order": "none"}, "run_times": {"this_property": ["Our DFT code, r²SCAN+rVV10 single point with Bader charges (4 atoms, 375 k-points): 19 s on 4 vCPUs (Intel Xeon)."]}}